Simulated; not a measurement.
{"formula": "Cu2Ga2Se3S", "space_group": "C2", "property": "core-level shift in X-ray photoemission", "of": {"line": "S 2p", "reference": "2H-TaS₂, in space group 194"}, "method": {"name": "r²SCAN without spin–orbit coupling, with a core electron taken out of one atom in a supercell of 48 atoms, and the valence electrons relaxed (ΔSCF). Our own script subtracts the reference crystal's result", "program": "VASP 6.6.1, with our DFT code and pydefect 0.10.1 for a charged supercell's images", "known_error": "In our tests on 31 lines of mostly covalent crystals with a gap and no oxygen or halogen, it missed the measured shifts by 0.3 eV on average, usually too high, and by about 0.9 in diamond, AlN and ZnS, while in ionic oxides most shifts were about 1 eV too high."}, "notes": ["The hole leaves the supercell charged. The screening part includes a correction of +0.23 eV for its periodic images, with the electrons' permittivity of 8.8 to 9.0 that our DFT code gives in r²SCAN.", "Counted from the valence band's top, as the known error's measurements of such crystals are too, a shift tells as much of that top as of the atom's charge. Counted from the Fermi level, as most spectra are, the line would lie higher by up to that top's real distance from the conduction band. The top is r²SCAN's, whose error differs between kinds of state, so a small shift between two crystals with unlike tops may be the functional's.", "A positive shift is a higher binding energy than the reference's. The initial-state part is from the level's depth in the ground state, and the screening part is positive where the hole is screened less well than in the reference. Satellites, vibrations and surfaces are left out.", "The level's depth is from the crystal's own cell, and the screening part from two runs of the supercell with the same settings, with the hole and without. There the hole's atom is a species of its own, and the others may have softer PAW files.", "The reference was calculated at its measured structure.", "The remaining notes are on the crystal's structure and ground state.", "r²SCAN puts Cu's and Ag's filled d levels too high, so such a compound's gap is typically 0.6 to 1.1 eV too narrow, and can close."], "structure": {"cell": {"a": 12.236, "b": 5.542, "c": 5.526, "beta": 116.53}, "sites": [["Cu", "4c", 0.1177, 0, 0.8518], ["Ga", "4c", 0.1232, 0.4804, 0.3787], ["Se", "2a", 0, 0.7396, 0], ["Se", "4c", 0.2502, 0.735, 0.7568], ["S", "2b", 0, 0.2409, 0.5]], "relaxed_in": "r²SCAN", "starting_structure": "a calculated one from the Open Quantum Materials Database"}, "values": {"binding_energy_from_the_valence_band_top_eV": 162.46, "binding_energy_shift_eV": 1.65, "initial_state_part_eV": 1.2, "screening_part_eV": 0.45, "counted_from": "the valence band's top", "reference_counted_from": "the Fermi level"}, "ground_state": {"method": "r²SCAN", "program": "our DFT code", "energy_above_hull_meV_per_atom": 4, "magnetic_order": "none"}, "run_times": {"this_property": ["Our DFT code, r²SCAN DFPT permittivity and Born charges with their ground state (8 atoms, 200 k-points, further k-points of its own for the field's response): 97 s on 16 vCPUs (AMD EPYC).", "pydefect, image-charge correction: 1 s on 4 vCPUs (Intel Xeon).", "Its runs, timed or not, include those on its reference."]}}